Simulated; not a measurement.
{"formula": "La6CuAg5", "space_group": "Cmmm", "property": "plasma frequency and Fermi velocity", "method": {"name": "r²SCAN", "program": "The DFT code and BoltzTraP2 26.3.1", "known_error": "In our tests on 28 metals, its plasma frequencies missed the measured ones by 13% in the median and were mostly too high, most of all in the magnets Fe and FeSn, at 1.7 and 2.6 times the measured."}, "notes": ["BoltzTraP2 interpolated the bands from 5484 irreducible k-points. The sums over the Fermi surface are at 300 K, without spin–orbit coupling. The plasma frequency is Drude's, unscreened. All electrons are taken to have one mean free path λ, which isn't calculated. Correlations that make electrons heavier are left out."], "structure": {"cell": {"a": 5.351, "b": 16.078, "c": 7.582}, "sites": [["La", "4k", 0, 0, 0.2395], ["La", "8n", 0, 0.3383, 0.2466], ["Cu", "2b", 0.5, 0, 0], ["Ag", "2c", 0.5, 0, 0.5], ["Ag", "4i", 0, 0.1721, 0], ["Ag", "4j", 0, 0.1695, 0.5]], "relaxed_in": "r²SCAN", "starting_structure": "a calculated one from the Alexandria database"}, "values": {"plasma_frequency_eV": 4.37, "rms_fermi_velocity_1e5_m_per_s": 5.31, "resistivity_times_mean_free_path_1e-16_ohm_m2": 14.1, "lowest_plasma_frequency_eV": 4.17, "highest_plasma_frequency_eV": 4.57, "resistivity_times_mean_free_path_along_best_axis_1e-16_ohm_m2": 12.8, "resistivity_times_mean_free_path_along_worst_axis_1e-16_ohm_m2": 15.9}, "ground_state": {"method": "r²SCAN", "program": "dft", "energy_above_hull_meV_per_atom": 21, "magnetic_order": "none"}, "notes_on_the_results": {"notes": ["The plasma frequency is 4.57 eV along a, 4.38 along b and 4.17 along c, with a root mean square of 4.37. On their own k-mesh, these sums have 0.71 states per eV and atom at the Fermi level.", "The resistivity times λ is 12.8 × 10⁻¹⁶ Ω m² along a, 14.1 along b and 15.9 along c, with a harmonic mean of 14.1."]}, "run_times": {"this_property": ["r²SCAN single point with band energies, 19 runs (12 atoms, 144 k-points): from 14 s (bands at 50 k-points) to 70 s (bands at 783 k-points) on 16 vCPUs (AMD EPYC), summing to 14 min.", "BoltzTraP2, band interpolation and Boltzmann transport, 5 runs (12 atoms, 11 bands): from 3 s (50 irreducible k-points) to 33 s (1,881 irreducible k-points) on 4 vCPUs (AMD EPYC), summing to 52 s.", "BoltzTraP2, band interpolation and Boltzmann transport (12 atoms, 11 bands, 5,484 irreducible k-points): 1.7 min on 32 vCPUs (Intel Xeon).", "Together these used 4.6 vCPU-hours."]}}